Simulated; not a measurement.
{"formula": "Ba7PtAg4", "space_group": "Cm", "property": "relaxed structure and formation energy", "method": {"name": "r²SCAN", "program": "our DFT code", "known_error": "On alloys and other crystals with few anions or none in our tests, it missed measured formation enthalpies by 0.05 eV per atom and volumes by 1.5% on average. Its competing phases and elements may have used any of our builds. Put on one zero, their energies agreed within 0.13 meV per atom in nine of ten, but about one magnetic run in fifty ended in another state."}, "notes": ["A learned potential took the relaxation's first steps, and DFT finished it. No distortion of lower symmetry was looked for, except any that an order of spins or orbitals brings, so the crystal may be unstable against one.", "The values with spin–orbit coupling rest on a further run, with no atom moved. All the others leave it out. In our tests on six compounds, our DFT code and VASP differed by 0.01 eV per atom on average in the coupling's effect on the formation energy.", "The hull is built from a list of measured and predicted phases of these elements, in the same method. Most of those were relaxed by a learned potential and then loosely by DFT, which in a few left the potential's cell as it was.", "In our tests the cohesive energies of 22 transition metals missed by 0.4 eV per atom on average, and a compound carries its elements' errors in proportion.", "The states at the Fermi level are averaged over about 0.1 eV.", "A label such as Ba1 counts that element's sites, in the structure's order.", "The formation energy is relative to bcc Ba, fcc Pt and fcc Ag.", "Our list of phases has no other structure of this formula, so none was compared."], "structure": {"cell": {"a": 15.682, "b": 4.652, "c": 14.382, "beta": 106.09}, "sites": [["Ba", "2a", 0, 0, 0], ["Ba", "2a", 0.0661, 0, 0.5572], ["Ba", "2a", 0.2797, 0, 0.4057], ["Ba", "2a", 0.3774, 0, 0.7251], ["Ba", "2a", 0.5334, 0, 0.2635], ["Ba", "2a", 0.6892, 0, 0.8262], ["Ba", "2a", 0.7533, 0, 0.1364], ["Pt", "2a", 0.142, 0, 0.2006], ["Ag", "2a", 0.0335, 0, 0.778], ["Ag", "2a", 0.3329, 0, 0.9735], ["Ag", "2a", 0.7305, 0, 0.5812], ["Ag", "2a", 0.9118, 0, 0.347]], "relaxed_in": "r²SCAN", "before_relaxation": {"source": "a calculated one from the Alexandria database", "space_group": "Cm", "cell": {"a": 15.814, "b": 4.697, "c": 14.415, "beta": 105.59}, "sites": [["Ba", "2a", 0, 0, 0], ["Ba", "2a", 0.0631, 0, 0.5553], ["Ba", "2a", 0.2803, 0, 0.4054], ["Ba", "2a", 0.374, 0, 0.7258], ["Ba", "2a", 0.5373, 0, 0.2665], ["Ba", "2a", 0.685, 0, 0.8222], ["Ba", "2a", 0.7538, 0, 0.1334], ["Pt", "2a", 0.1438, 0, 0.2], ["Ag", "2a", 0.0296, 0, 0.7758], ["Ag", "2a", 0.3299, 0, 0.9679], ["Ag", "2a", 0.7282, 0, 0.5789], ["Ag", "2a", 0.9112, 0, 0.3437]]}}, "values": {"formation_energy_eV_per_atom": -0.301, "energy_above_hull_meV_per_atom": 70, "cohesive_energy_eV_per_atom": 2.92, "band_gap_eV": 0.0, "states_at_fermi_level_per_eV_per_atom": 0.67, "unenhanced_sommerfeld_coefficient_mJ_per_K2_per_mol_of_atoms": 1.58, "density_g_per_cm3": 5.23, "volume_Å3_per_atom": 42.0, "magnetic_order": "none", "formation_energy_with_spin_orbit_eV_per_atom": -0.288, "band_gap_with_spin_orbit_eV": 0.0, "states_at_fermi_level_with_spin_orbit_per_eV_per_atom": 0.68, "dimensions_of_bonding": 3, "is_polar": true, "nearest_neighbours_Å": {"Ba–Pt": 3.12, "Ba–Ag": 3.3}, "neighbours": {"Ba1": "1 Pt at 3.12 Å and 3 Ag (1 at 3.38 and 2 at 3.44 Å)", "Ba2": "4 Ag (1 at 3.31, 1 at 3.35 and 2 at 3.42 Å)", "Ba3": "1 Pt at 3.14 Å and 4 Ag (2 at 3.37 and 2 at 3.67 Å)", "Ba4": "5 Ag (2 at 3.31, 2 at 3.52 and 1 at 3.82 Å)", "Ba5": "2 Pt at 3.16 Å, 3 Ag (2 at 3.43 and 1 at 4.47 Å) and 5 Ba (1 at 4.33, 2 at 4.35 and 2 at 4.49 Å)", "Ba6": "5 Ag (2 at 3.30, 2 at 3.51 and 1 at 3.75 Å) and 3 Ba (1 at 4.29 and 2 at 4.31 Å)", "Ba7": "2 Pt at 3.19 Å, 3 Ag (1 at 3.34 and 2 at 3.75 Å) and 6 Ba at 4.29 to 4.55 Å", "Pt": "6 Ba at 3.12 to 3.19 Å [octahedron, angles 86 to 95°]", "Ag1": "6 Ba at 3.30 to 3.38 Å [octahedron, angles 84 to 96°]", "Ag2": "8 Ba (7 at 3.44 to 3.82 and 1 at 4.47 Å)", "Ag3": "7 Ba at 3.42 to 3.75 Å", "Ag4": "6 Ba at 3.31 to 3.43 Å [octahedron, angles 83 to 97°]"}, "lowest_mixture_of_other_formulas": [{"formula": "BaAg", "space_group": "Pnma", "share_of_atoms": 0.667, "formation_energy_eV_per_atom": -0.267, "structure_is_from": "the Materials Project"}, {"formula": "Ba3Pt", "space_group": "R-3", "share_of_atoms": 0.333, "formation_energy_eV_per_atom": -0.579, "structure_is_from": "our own calculations"}], "energy_above_that_mixture_meV_per_atom": 70}, "notes_on_the_results": {"notes": ["No lower state came from starting with parallel spins."]}, "run_times": {"relaxation_and_ground_state": ["The learned potential PET-MAD, first guess at the structure, which DFT may not use (12 atoms): 11 s on 4 vCPUs (Intel Xeon).", "Our DFT code, r²SCAN single point, 2 runs (12 atoms): 26 s (80 k-points, light settings) and 2.0 min (25 k-points, spin-polarised) on 4 vCPUs (AMD EPYC).", "Our DFT code, r²SCAN single point, 2 runs (12 atoms, 80 k-points, spin-polarised, light settings): 18 to 32 s each on 16 vCPUs (AMD EPYC).", "Our DFT code, r²SCAN relaxation, 2 runs (12 atoms): 23 s (80 k-points, 5 steps) and 27 s (192 k-points, 2 steps) on 16 vCPUs (AMD EPYC).", "Our DFT code, r²SCAN single point with band energies (12 atoms, 120 k-points, bands at 168 k-points): 81 s on 16 vCPUs (Intel Xeon).", "Our DFT code, r²SCAN single point with density of states (12 atoms, 40 k-points, 320-point k-mesh for the density of states): 21 s on 16 vCPUs (AMD EPYC).", "Our DFT code, r²SCAN+SOC single point with density of states (12 atoms, 40 k-points, 320-point k-mesh for the density of states): 98 s on 16 vCPUs (AMD EPYC).", "Together these used 90 vCPU-minutes."]}}